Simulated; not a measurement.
{"formula": "Nd2HfS5", "space_group": "Pnma", "property": "Bader charges", "method": {"name": "r²SCAN, with Bader's analysis of the density", "program": "our DFT code", "known_error": "In our tests on ten compounds of lanthanides with 4f in the core, our DFT code's charge on the lanthanide was 0.03 to 0.08 e higher than VASP's, and no other element's differed by more."}, "notes": ["Sites are numbered by element in the order of the structure's list, and are given only where an element's atoms differ by 0.05 e or more.", "A Bader charge is not an oxidation state: in a salt it's usually smaller, and in an alloy it also counts how the atoms share the space.", "Our own script averages the atoms' charges, and gives any maximum of the density on a bond between two like atoms of a non-metal or metalloid to those atoms.", "The values leave out spin–orbit coupling.", "The remaining notes are on the crystal's structure and ground state.", "Nd is calculated as trivalent, with its 4f electrons held in the core, so their moment and levels are left out. Its PAW file is pslibrary's, regenerated with an added f projector that was set by agreement with VASP.", "The gap in r²SCAN is typically 20 to 30% too narrow, by our tests.", "The ground state's values with spin–orbit coupling are our DFT code's without it, plus the changes that VASP finds in r²SCAN, since our DFT code can't add it with our PAW files that hold 4f electrons in the core."], "values": {"mean_charges_e": {"Nd": 1.96, "Hf": 2.26, "S": -1.24}, "charges_of_unlike_sites_e": {"S1": -1.27, "S2": -1.28, "S3": -1.24, "S4": -1.19}, "mean_basin_volumes_Å3": {"Nd": 18.2, "Hf": 12.3, "S": 24.6}}, "structure": {"cell": {"a": 11.616, "b": 7.995, "c": 7.384}, "sites": [["Nd", "8d", 0.1756, 0.001, 0.0371], ["Hf", "4c", 0.4929, 0.25, 0.0725], ["S", "4c", 0.2053, 0.25, 0.3244], ["S", "4c", 0.3161, 0.25, 0.8457], ["S", "4c", 0.4951, 0.25, 0.4417], ["S", "8d", 0.0839, 0.0345, 0.6658]], "relaxed_in": "r²SCAN", "starting_structure": "a calculated one from the Materials Project"}, "ground_state": {"method": "r²SCAN", "program": "our DFT code", "energy_above_hull_meV_per_atom": 0, "magnetic_order_without_4f_moments": "none"}, "run_times": {"this_property": ["Our DFT code, r²SCAN single point with Bader charges (32 atoms, 72 k-points): 32 s on 16 vCPUs (AMD EPYC)."]}}